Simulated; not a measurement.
{"title": "HI breaking the Ge–Ge back bond of (*Ge)₂GeI₂, on Ge(100)-(2×1), with one H on each dimer atom (after 1 HI)", "sort": "cleavage of a back bond", "process": "chemical etching, by neutral molecules or atoms in a vacuum, with no ions, light or solvent", "equation": "(*Ge)₂GeI₂ + HI(g) → (*Ge)GeI₃ + *GeH", "notation": "A star marks an atom that is bound to the rest of the solid, a dot a dangling bond, and (g) one molecule or atom in the gas.", "surface": "Ge(100)-(2×1), with one H on each dimer atom. On the reacting Ge atom, I took the place of H. The surface had already been through (*Ge)₂(*GeH)GeI + HI(g) → (*Ge)₂GeI₂ + *GeH₂. Each earlier step gave the lowest such product that a search found, whatever its barrier.", "molecules": ["HI, hydrogen iodide"], "series": [{"series": "A molecule breaks one of a surface atom's bonds (the proton's relay: none; the surface: Ge(100)-(2×1), with one H on each dimer atom; the site: 1; the bond: to *Ge (a back bond); the atom's end groups: I₂; the atom's bonds to the solid: 2; the earlier steps: 1 × HI)", "what_changes": "the etchant", "here": "HI"}, {"series": "A molecule breaks one of a surface atom's bonds (the etchant: HI; the proton's relay: none; the atom's end groups: I₂; the atom's bonds to the solid: 2; the earlier steps: 1 × HI; the kind of bond: one to the solid)", "what_changes": "the surface and its site, and where an atom has unlike bonds the one that breaks", "here": "Ge(100)-(2×1), with one H on each dimer atom; site 1; (*Ge)₂GeI₂; bond to *Ge (a back bond)"}, {"series": "A molecule breaks one of a surface atom's bonds (the etchant: HI; the proton's relay: none; the surface: Ge(100)-(2×1), with one H on each dimer atom; the site: 1; the atom's end groups at first: I; the kind of bond: one to the solid; the earlier steps' gas: HI)", "what_changes": "the number of earlier steps on that atom, and where an atom has unlike bonds the one that breaks", "here": "1, (*Ge)₂GeI₂, bond to *Ge (a back bond)"}, {"series": "A molecule breaks one of a surface atom's bonds (the etchant: HX; the proton's relay: none; the surface: Ge(100)-(2×1), with one H on each dimer atom; the site: 1; the bond: to *Ge (a back bond); the atom's end groups: X₂; the atom's bonds to the solid: 2; the earlier steps: 1 × HX)", "what_changes": "the halogen X", "here": "I"}], "method": {"slab": "The slab was cut from the bulk crystal, with 7 atomic layers and an H-capped back. The lowest 2 layers and their H are held. For this record DFT relaxed all but the 32 held atoms of the slab's 82 (Ge₅₆H₂₄I₂), in a periodic cell of 11.31 by 11.31 Å at 90° (1.28 nm²) that is 25 Å high. The cell's sides and the held atoms' places were set beforehand, with our DFT code, another plane-wave PAW code.", "dft": "Plane-wave PAW DFT in VASP 6.6.1, with a cutoff of 500 eV, a 2×2 mesh of k-points shifted from Γ by 0.5 and 0.5 of a step, Gaussian smearing of 0.01 eV and a dipole correction. Each gas is one molecule in a box, at the same cutoff. The PAW datasets are VASP's Ge_GW, Ge_d, H_GW and I, whose projectors are applied in real space on slabs. Of an element's two, the one with the d shell as valence is for its atoms in the bonds that the search named, those that leave, those bound to N, O or F before the step, and a gas's. Structures were converged on r²SCAN+rVV10's own forces, to 0.045 eV/Å unless a doubt says otherwise, by our optimiser, in which a learned potential only chooses the next point. Each energy is then a single point from a fresh start, with its total moment held at a whole number. Where a closed shell on a slab had orbitals that polarise easily, or a narrow gap, a start with opposed moments was tried too, and a triplet if that won, if the gap was narrow or, in r²SCAN+rVV10, if one atom had filled and empty levels close together. A molecule with a small gap was tried at other total moments. Other methods began from r²SCAN+rVV10's moments, and on a slab kept an open shell's total. The lowest state is given, and that search can miss a lower one. The values in HSE06-D3(BJ), rev-vdW-DF2 and RPBE are such single points on r²SCAN+rVV10's structures, and not those methods' own minima or saddles. RPBE has no dispersion term, so can put a state that dispersion binds, as it does a large adsorbed molecule, far too high. Short launches in RPBE start each run, seed its spins, and print the charges of r²SCAN+rVV10's orbitals, which they then hold still. Their energies and forces, of which VASP can warn, aren't used. HSE06's exact exchange is on VASP's coarser grid (PRECFOCK = Fast), which by an estimate puts about 1% of such cases off by 0.02 to 0.05 eV, or over 10% of a small value.", "search": "Paths were searched with the potential PET-MAD (PET-MAD-S 1.6, learned from r²SCAN without spin), with D3(BJ) added. From 2 choices of reacting atoms it relaxed 97 poses with the bonds half made, tried to climb from 3 of them to saddles, and drove the bonds from 10 other starts, and found 13 paths, repeats included. 3 of the lowest paths were then tried in DFT. The record gives one that runs downhill from the gas if there is one, and otherwise the lowest, preferring those without side reactions. Each saddle has a negative curvature in DFT, and was followed down on both sides. A lower path, or another reaction altogether, may exist. Any barrier between the gas and the path's start wasn't searched for in DFT. Beside those counts, a second search from 24 new starts, with another learned potential, offered DFT one further path. The path that is given came from it. The lowest product was also sought by a second search, from new starts.", "clusters": "A value “on a cluster” is the slab's in HSE06-D3(BJ), plus the named method's less HSE06-D3(BJ)'s on H13Ge6I3, which is cut from each structure around the reacting atoms, with H on its 11 cut bonds. A gas is its own cluster. Those runs are PySCF's, all-electron and scalar-relativistic (X2C), with density fitting and no counterpoise correction. The functionals are in x2c-TZVPPall with added diffuse functions, and the VV10 and rVV10 terms are evaluated on densities that were converged without them. Whatever the cluster leaves out, such as most of a molecule's binding by dispersion, stays the hybrid's. As a test of the cut, the change from r²SCAN+rVV10 to HSE06-D3(BJ) in the barrier differs by 0.01 eV between cluster and slab, or 1% of that value. In six steps of deposition, ωB97M-V's values on a cluster lay a mean 0.07 eV (6%) from its values on the whole slab in our DFT code, mostly binding more, and 0.19 eV (25%) for one adsorption.", "zero_point_terms": "They are harmonic, from the vibrations of 11 atoms at and around the reacting bonds, with all the others held. DFT's are from central differences of 0.03 Å, which soften the turning of an X–H, so that a free H₂'s or HF's reads up to about 200i cm⁻¹. "}, "known_errors": ["Where 17 saddles from the same search were set against experiments, mostly for small molecules on silicon and metals, r²SCAN+rVV10's energy from the gas was off by 0.38 eV on average (70% of their mean size), and too low in 16. Against seven measured activation energies of eliminations from silanes, halodisilanes and germanes in the gas, r²SCAN+rVV10 with zero-point terms was off by 0.18 eV on average (8%), and missed our mark on the changes between like reactions (0.28 eV off, or about 100% of their mean size). On those molecules ωB97M-V (7%) and CCSD(T) (5%) met our marks. The highest step of one atom's removal didn't predict the measured activation energies of eight whole etches of Si and SiO₂, and missed our mark. Three of those, all by halogens or their atoms, had a stage for which no path to a stable product was found, and the other five were off by 0.8 eV on average (about 80%). These checks, and any counts of repeated searches, are from calculations in our DFT code, another code. The quickest 26 of 28 steps that were searched afresh in both codes had the same sort of outcome, though in one a search found only a part of the path. Their r²SCAN+rVV10 barriers and other energies differed by a mean 0.018 eV (under 2%), and by at most 0.05 eV but for two reaction energies (0.13 and 0.28 eV), whose searches probably found different products. The other 2 weren't compared.", "In a random 44 steps with a whole barrier, a harder search from another seed moved that by a mean 0.04 eV (3%), and lowered no highest saddle by over 0.05 eV, but in two it found only a barrier 0.3 or 0.5 eV (5 or 48%) higher. Of eight with a partial or stray path, it lowered one by 1.05 eV (75% of those barriers' mean). Of 11 with no barrier, it gave a saddle in one. ", "Energies are electronic ones, extrapolated to no smearing, with no zero-point, thermal or entropy terms and no spin–orbit coupling. They hold for this slab and coverage, and the slab's size wasn't varied for this case.", "A surface that earlier steps prepared may not be in its lowest form. "], "doubts": ["Some of these results are doubtful; see the notes after them."], "reacting_bonds": {"mechanism_searched": "The reacting Ge atom gains I, and the Ge atom from which it parts gains H.", "site_and_mechanism": "directly", "bonds_to_form": ["Ge49–I83", "Ge41–H84"], "bonds_to_break": ["I83–H84", "Ge49–Ge41"]}, "outcome": "One saddle was found on the path.", "values": [{"quantity": "barrier", "definition": "The energy of the saddle less that of the adsorbed complex. The path itself starts 0.03 eV above the latter, and no barrier between those two was calculated.", "eV": {"r²SCAN+rVV10": 1.24, "HSE06-D3(BJ)": 1.31, "rev-vdW-DF2": 1.08, "RPBE": 1.36, "ωB97M-V on a cluster": 1.47}, "agreement": "The slab's 3 methods with dispersion span 0.23 eV, or 19% of r²SCAN+rVV10's value.", "zero_point_term_to_add_eV": {"r²SCAN+rVV10": -0.05}}, {"quantity": "saddle's energy from the gas", "definition": "The energy of the saddle less that of the reactants apart. It's negative where the saddle lies below the gas's level.", "eV": {"r²SCAN+rVV10": 0.98, "HSE06-D3(BJ)": 0.94, "rev-vdW-DF2": 0.81, "RPBE": 1.55, "ωB97M-V on a cluster": 1.15}, "agreement": "The slab's 3 methods with dispersion agree on the sign, and span 0.17 eV, or 17% of r²SCAN+rVV10's value. RPBE, without dispersion, has the same sign as r²SCAN+rVV10.", "zero_point_term_to_add_eV": {"r²SCAN+rVV10": -0.02}}, {"quantity": "reverse barrier", "definition": "The energy of the saddle less that of the path's end.", "eV": {"r²SCAN+rVV10": 1.42, "HSE06-D3(BJ)": 1.39, "rev-vdW-DF2": 1.26, "RPBE": 1.64, "ωB97M-V on a cluster": 1.58}, "agreement": "The slab's 3 methods with dispersion span 0.16 eV, or 11% of r²SCAN+rVV10's value.", "zero_point_term_to_add_eV": {"r²SCAN+rVV10": -0.09}}, {"quantity": "largest rise", "definition": "Each method's own largest rise from one state to a later one, between the reactants and the products, among the states that it calculated. In r²SCAN+rVV10 it's from the adsorbed complex to the saddle.", "eV": {"r²SCAN+rVV10": 1.24, "HSE06-D3(BJ)": 1.31, "rev-vdW-DF2": 1.08, "RPBE": 1.55, "ωB97M-V on a cluster": 1.47}, "agreement": "The slab's 3 methods with dispersion span 0.23 eV, or 19% of r²SCAN+rVV10's value.", "zero_point_term_to_add_eV": {"r²SCAN+rVV10": -0.05}}, {"quantity": "adsorption energy", "definition": "The energy of the adsorbed complex less that of the reactants apart. It's negative where the gas binds, before it reacts. Only places near the reacting sites were searched.", "eV": {"r²SCAN+rVV10": -0.25, "HSE06-D3(BJ)": -0.37, "rev-vdW-DF2": -0.27, "RPBE": 0.19, "ωB97M-V on a cluster": -0.32}, "agreement": "The slab's 3 methods with dispersion agree on the sign, and span 0.12 eV, or 48% of r²SCAN+rVV10's value. RPBE, without dispersion, has the opposite sign to r²SCAN+rVV10.", "zero_point_term_to_add_eV": {"r²SCAN+rVV10": 0.02}}, {"quantity": "reaction energy", "definition": "The energy of the path's end less that of the reactants apart. It's negative where the step releases energy. The product is the minimum in which this path ends, and may not be the lowest.", "eV": {"r²SCAN+rVV10": -0.44, "HSE06-D3(BJ)": -0.46, "rev-vdW-DF2": -0.45, "RPBE": -0.09, "ωB97M-V on a cluster": -0.43}, "agreement": "The slab's 3 methods with dispersion agree on the sign, and span 0.02 eV, or 5% of r²SCAN+rVV10's value. RPBE, without dispersion, has the same sign as r²SCAN+rVV10.", "zero_point_term_to_add_eV": {"r²SCAN+rVV10": 0.06}}], "rate_constants": {"about": "log₁₀ of rates in s⁻¹ over one saddle at one site, by harmonic transition-state theory. Each takes its method's energies, and r²SCAN+rVV10's quantum vibrations of the atoms that the zero-point terms cover, with those under 50 cm⁻¹ raised to that. The spread is that of the methods with dispersion. It isn't the whole error, since tunnelling, other paths, anharmonic motion and the other atoms' entropy are left out. None is given where a barrier is too low for the theory, or from a molecule that the method binds by under 3kT. They haven't been checked against measurements, and aren't rates of growth or etching.", "tables": [{"of": "From the gas over the saddle. It's for a free site and an ideal gas at 1 Torr, and holds while adsorbed molecules mostly desorb again. None is given where they would mostly fill the site.", "rates": [{"celsius": 25, "log10_per_second": {"r²SCAN+rVV10": -13.7, "HSE06-D3(BJ)": -12.9, "rev-vdW-DF2": -10.8, "RPBE": -23.3, "ωB97M-V on a cluster": -16.5}, "spread_in_decades": 5.7}, {"celsius": 250, "log10_per_second": {"r²SCAN+rVV10": -6.6, "HSE06-D3(BJ)": -6.1, "rev-vdW-DF2": -4.9, "RPBE": -12.0, "ωB97M-V on a cluster": -8.1}, "spread_in_decades": 3.2}, {"celsius": 600, "log10_per_second": {"r²SCAN+rVV10": -2.6, "HSE06-D3(BJ)": -2.4, "rev-vdW-DF2": -1.6, "RPBE": -5.9, "ωB97M-V on a cluster": -3.6}, "spread_in_decades": 2.0}]}, {"of": "From the adsorbed complex over the saddle. The molecule can desorb instead, so this doesn't rank gases by how readily they react.", "rates": [{"celsius": 25, "log10_per_second": {"r²SCAN+rVV10": -7.8, "HSE06-D3(BJ)": -9.0, "rev-vdW-DF2": -5.2, "RPBE": null, "ωB97M-V on a cluster": -11.8}, "spread_in_decades": 6.6}, {"celsius": 250, "log10_per_second": {"r²SCAN+rVV10": 0.8, "HSE06-D3(BJ)": 0.1, "rev-vdW-DF2": 2.3, "RPBE": null, "ωB97M-V on a cluster": -1.5}, "spread_in_decades": 3.8}, {"celsius": 600, "log10_per_second": {"r²SCAN+rVV10": 5.4, "HSE06-D3(BJ)": 5.0, "rev-vdW-DF2": 6.3, "RPBE": null, "ωB97M-V on a cluster": 4.0}, "spread_in_decades": 2.3}]}, {"of": "Backwards from the path's end over the saddle.", "rates": [{"celsius": 25, "log10_per_second": {"r²SCAN+rVV10": -9.7, "HSE06-D3(BJ)": -9.2, "rev-vdW-DF2": -6.9, "RPBE": -13.4, "ωB97M-V on a cluster": -12.4}, "spread_in_decades": 5.5}, {"celsius": 250, "log10_per_second": {"r²SCAN+rVV10": 0.2, "HSE06-D3(BJ)": 0.5, "rev-vdW-DF2": 1.8, "RPBE": -1.9, "ωB97M-V on a cluster": -1.3}, "spread_in_decades": 3.1}, {"celsius": 600, "log10_per_second": {"r²SCAN+rVV10": 5.5, "HSE06-D3(BJ)": 5.7, "rev-vdW-DF2": 6.4, "RPBE": 4.3, "ωB97M-V on a cluster": 4.6}, "spread_in_decades": 1.8}]}]}, "notes": ["A separate search over sites and conformers found no product of this equation alone that lies more than 0.05 eV below this path's."], "states": {"about": "All of these are r²SCAN+rVV10's, unless a key names another method. An atom's number is its place in the cell, and a bonded neighbour is any atom within about 1.3 times the sum of the covalent radii, which at a saddle can be a mere contact. Energies count from the surface before the step, with any arriving gas far away. An imaginary wavenumber is from DFT's curvature along a direction that the optimiser's model gave, so its size is roughly a lower limit. Stiff vibrations are the harmonic ones above 1300 cm⁻¹, of the atoms around the reacting bonds alone. A slab's gap and edges are those of the whole thin slab at its k-points, surface states and underside included, so they aren't the material's own. Those points omit Γ, so they can overstate even the slab's gap, and serve only to compare states. Where a molecule has no bound empty level, its LUMO is a state of its box. The dipole is the whole cell's, and is positive where its positive end is on top. Bader's charges are left out where their basins were doubtful, and on a slab with covalent bonds between like atoms, where their signs can mislead. Hirshfeld's are on another scale, and are usually several times smaller. ", "in_order": [{"state": "the surface before the step", "is": "a minimum", "lengths_Å": {"Ge49–Ge41": 2.46}, "stiff_vibrations_per_cm": [2093], "bonded_neighbours_Å": {"Ge41": "Ge36 2.44, Ge56 2.44, Ge49 2.46, Ge33 2.50", "Ge49": "Ge41 2.46, Ge42 2.46, I80 2.56, I81 2.57"}, "hirshfeld_charges_e": {"Ge41": -0.01, "Ge49": 0.11}, "gap_eV": {"r²SCAN+rVV10": 1.49, "HSE06-D3(BJ)": 1.85}, "band_edges_from_the_vacuum_eV": {"r²SCAN+rVV10": {"highest_filled": -5.18, "lowest_empty": -3.69}, "HSE06-D3(BJ)": {"highest_filled": -5.37, "lowest_empty": -3.52}}, "dipole_e_Å": -0.21}, {"state": "the arriving gas", "is": "a molecule of HI", "lengths_Å": {"I83–H84": 1.61}, "stiff_vibrations_per_cm": [2345], "bonded_neighbours_Å": {"I83": "H84 1.61", "H84": "I83 1.61"}, "hirshfeld_charges_e": {"I83": -0.04, "H84": 0.04}, "homo_lumo_gap_eV": {"r²SCAN+rVV10": 5.61, "HSE06-D3(BJ)": 6.2}}, {"state": "the adsorbed complex", "is": "a minimum off the path, the lowest that was found with the gas whole, which may lie at another site", "energy_eV": -0.25, "lengths_Å": {"I83–H84": 1.62, "I83–H79": 3.17, "I83–H76": 3.17}, "stiff_vibrations_per_cm": [2120, 2249], "bonded_neighbours_Å": {"H76": "Ge53 1.54", "H79": "Ge56 1.54", "I83": "H84 1.62", "H84": "I83 1.62"}, "hirshfeld_charges_e": {"H76": -0.07, "H79": -0.07, "I83": 0.04, "H84": 0.03}, "gap_eV": {"r²SCAN+rVV10": 1.45, "HSE06-D3(BJ)": 1.83}, "dipole_e_Å": -0.24}, {"state": "the path's start", "is": "a minimum", "energy_eV": -0.22, "lengths_Å": {"Ge49–I83": 4.98, "Ge41–H84": 4.42, "I83–H84": 1.63, "Ge49–Ge41": 2.48}}, {"state": "the saddle", "is": "a saddle", "energy_eV": 0.98, "lengths_Å": {"Ge49–I83": 3.67, "Ge41–H84": 1.87, "I83–H84": 2.47, "Ge49–Ge41": 3.11}, "angles_deg": {"H84–I83–Ge49": 23, "Ge41–Ge49–I83": 65, "I83–H84–Ge41": 115, "Ge49–Ge41–H84": 28}, "imaginary_wavenumber_per_cm": 290, "stiff_vibrations_per_cm": [2146], "bonded_neighbours_Å": {"Ge41": "H84 1.87, Ge56 2.45, Ge33 2.47, Ge36 2.49", "Ge49": "H84 1.70, Ge42 2.46, I81 2.52, I80 2.55", "I83": "none", "H84": "Ge49 1.70, Ge41 1.87"}, "hirshfeld_charges_e": {"Ge41": 0.09, "Ge49": 0.17, "I83": -0.25, "H84": -0.06}, "gap_eV": {"r²SCAN+rVV10": 0.7, "HSE06-D3(BJ)": 1.07}, "dipole_e_Å": -0.53}, {"state": "the path's end", "is": "a minimum", "energy_eV": -0.44, "lengths_Å": {"Ge49–I83": 2.58, "Ge41–H84": 1.54, "I83–H84": 3.07, "Ge49–Ge41": 4.18}, "stiff_vibrations_per_cm": [2040, 2106], "bonded_neighbours_Å": {"Ge41": "H84 1.54, Ge56 2.42, Ge36 2.42, Ge33 2.44", "Ge49": "I80 2.56, I83 2.58, I81 2.58, Ge42 2.60", "I83": "Ge49 2.58", "H84": "Ge41 1.54"}, "hirshfeld_charges_e": {"Ge41": 0.03, "Ge49": 0.17, "I83": -0.02, "H84": -0.09}, "gap_eV": {"r²SCAN+rVV10": 1.11, "HSE06-D3(BJ)": 1.49}, "dipole_e_Å": -0.37}]}, "structures": {"about": "Positions in Å of the reacting groups and the atoms that hold them, with the vacuum along +z. The minima and saddles are r²SCAN+rVV10's. The slab is periodic in its plane, so two bonded atoms may be printed a cell apart.", "the path's start": "Ge33 2.76 5.69 12.68; Ge36 5.70 2.92 12.60; Ge41 4.18 4.22 14.06; Ge42 7.21 7.00 14.01; Ge49 5.69 5.65 15.40; Ge56 3.31 2.29 15.31; I80 5.02 7.58 16.96; I81 6.34 4.02 17.31; I83 2.23 4.89 18.91; H84 3.77 4.70 18.43", "the saddle": "Ge33 2.73 5.70 12.72; Ge36 5.74 2.92 12.61; Ge41 4.10 4.12 14.04; Ge42 7.20 7.10 13.95; Ge49 5.84 6.07 15.72; Ge56 3.36 2.21 15.37; I80 5.48 8.08 17.24; I81 6.66 4.29 17.30; I83 2.49 5.42 17.07; H84 4.32 5.36 15.43", "the path's end": "Ge33 2.82 5.68 12.67; Ge36 5.69 2.82 12.42; Ge41 4.30 4.17 13.89; Ge42 7.20 7.15 14.20; Ge49 6.24 6.70 16.57; Ge56 3.35 2.38 15.22; I80 6.01 9.09 17.49; I81 7.94 5.70 18.23; I83 3.97 5.72 17.29; H84 5.34 5.01 14.64"}, "notes_on_the_results": {"doubts": ["Another proposed path, which might be lower, came to nothing in DFT. It reacted in another way first."]}, "run_times": ["search for the lowest product with the learned potential PET-MAD and D3(BJ), 2 runs (82 to 84 atoms): 181 to 214 s each on 16 vCPUs (AMD EPYC).", "relaxations with the learned potential PET-MAD and D3(BJ) (82 atoms): 88 s on 8 vCPUs (AMD EPYC).", "search for the step's paths with the learned potential PET-MAD and D3(BJ) (84 atoms): 732 s on 16 vCPUs (AMD EPYC).", "starts for a second search with the learned potential PET-MAD and D3(BJ) (84 atoms): 176 s on 8 vCPUs (AMD EPYC).", "searches for saddles and their ends with a learned potential, and not DFT (84 atoms): 67 s on one shared H100.", "single points on a second search's paths with the learned potential PET-MAD and D3(BJ) (84 atoms): 26 s on 4 vCPUs (Intel Xeon).", "first guesses at the step's saddles with the learned potential PET-MAD and D3(BJ) (84 atoms): 145 s on 16 vCPUs (Intel Xeon).", "relaxations with a learned potential, and not DFT (84 atoms): 35 s on one shared H100.", "checks of the proposed structures with the learned potential PET-MAD and D3(BJ) (84 atoms): 14 s on 8 vCPUs (AMD EPYC).", "single points of a molecule or a capped cluster in HSE06-D3(BJ), ωB97M-V, r²SCAN+rVV10, in a triple-zeta basis, in PySCF, 4 runs (20 to 22 atoms): 194 to 444 s each on 16 vCPUs (AMD EPYC).", "single points of a molecule or a capped cluster in HSE06-D3(BJ), ωB97M-V, r²SCAN+rVV10, in a triple-zeta basis, in PySCF (2 atoms): 15 s on 8 vCPUs (Intel Xeon)."]}